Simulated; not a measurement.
{"series": "A molecule breaks one of a surface atom's bonds (the etchant: HF; the proton's relay: none; the surface: amorphous SiO₂ with 1.4 free OH per nm²; the site: 1; the bond: to *O (a back bond); the atom's bonds to the solid: 3)", "what_changes": "the atom's end groups", "about": "These values are gathered from the members' own records, and the series may have further members that aren't given here. A pair of members is compared in the methods that have both. The methods disagree on it if two put it in opposite orders, each by more than any stated margin, and it's otherwise too close to tell if one is within that margin. Signs are counted likewise. A percentage is null where the mean size is within the margin. Agreement between methods doesn't show that they're right.", "quantities": [{"quantity": "the barrier from the lowest earlier minimum on the surface to the saddle, in eV", "methods_and_checks": [{"for": ["(OH)"], "about": "Plane-wave PAW DFT on slabs in VASP 6.6.1, with no zero-point terms. A learned potential proposed the structures, r²SCAN+rVV10 converged them, and any other method is a single point on those. Where 17 saddles from the same search were set against experiments, mostly for small molecules on silicon and metals, r²SCAN+rVV10's energy from the gas was off by 0.38 eV on average (70% of their mean size), and too low in 16. Against seven measured activation energies of eliminations from silanes, halodisilanes and germanes in the gas, r²SCAN+rVV10 with zero-point terms was off by 0.18 eV on average (8%), and missed our mark on the changes between like reactions (0.28 eV off, or about 100% of their mean size). On those molecules ωB97M-V (7%) and CCSD(T) (5%) met our marks. The highest step of one atom's removal didn't predict the measured activation energies of eight whole etches of Si and SiO₂, and missed our mark. Three of those, all by halogens or their atoms, had a stage for which no path to a stable product was found, and the other five were off by 0.8 eV on average (about 80%). These checks, and any counts of repeated searches, are from calculations in our DFT code, another code. The quickest 26 of 28 steps that were searched afresh in both codes had the same sort of outcome, though in one a search found only a part of the path. Their r²SCAN+rVV10 barriers and other energies differed by a mean 0.018 eV (under 2%), and by at most 0.05 eV but for two reaction energies (0.13 and 0.28 eV), whose searches probably found different products. The other 2 weren't compared. RPBE has no dispersion term, so can put a state that dispersion binds, as it does a large adsorbed molecule, far too high. The methods' agreement is therefore also counted without it."}, {"for": ["F"], "about": "Plane-wave PAW DFT on slabs in VASP 6.6.1, with no zero-point terms. A learned potential proposed the structures, r²SCAN+rVV10 converged them, and any other method is a single point on those. Where 17 saddles from the same search were set against experiments, mostly for small molecules on silicon and metals, r²SCAN+rVV10's energy from the gas was off by 0.38 eV on average (70% of their mean size), and too low in 16. Against seven measured activation energies of eliminations from silanes, halodisilanes and germanes in the gas, r²SCAN+rVV10 with zero-point terms was off by 0.18 eV on average (8%), and missed our mark on the changes between like reactions (0.28 eV off, or about 100% of their mean size). On those molecules ωB97M-V (7%) and CCSD(T) (5%) met our marks. The highest step of one atom's removal didn't predict the measured activation energies of eight whole etches of Si and SiO₂, and missed our mark. Three of those, all by halogens or their atoms, had a stage for which no path to a stable product was found, and the other five were off by 0.8 eV on average (about 80%). These checks, and any counts of repeated searches, are from calculations in our DFT code, another code. The quickest 26 of 28 steps that were searched afresh in both codes had the same sort of outcome, though in one a search found only a part of the path. Their r²SCAN+rVV10 barriers and other energies differed by a mean 0.018 eV (under 2%), and by at most 0.05 eV but for two reaction energies (0.13 and 0.28 eV), whose searches probably found different products. The other 2 weren't compared. RPBE has no dispersion term, so can put a state that dispersion binds, as it does a large adsorbed molecule, far too high. The methods' agreement is therefore also counted without it. A value “on a cluster” is a hybrid's on the slab, corrected to the named method on a cluster that is cut from it, and so isn't independent of that hybrid's."}], "members": [{"note": "Its own record lists a doubt.", "HSE06-D3(BJ)": 1.0, "rev-vdW-DF2": 0.92, "RPBE": 0.99}, {"note": "Its own record lists a doubt.", "r²SCAN+rVV10": 0.76, "CCSD(T) on a cluster": 1.01, "HSE06-D3(BJ)": 0.87, "rev-vdW-DF2": 0.77, "RPBE": 1.03, "ωB97M-V on a cluster": 0.88}]}, {"quantity": "the largest rise on the whole way from the reactants to the products, any desorption included, in eV", "methods_and_checks": [{"for": ["(OH)"], "about": "Plane-wave PAW DFT on slabs in VASP 6.6.1, with no zero-point terms. A learned potential proposed the structures, r²SCAN+rVV10 converged them, and any other method is a single point on those. Where 17 saddles from the same search were set against experiments, mostly for small molecules on silicon and metals, r²SCAN+rVV10's energy from the gas was off by 0.38 eV on average (70% of their mean size), and too low in 16. Against seven measured activation energies of eliminations from silanes, halodisilanes and germanes in the gas, r²SCAN+rVV10 with zero-point terms was off by 0.18 eV on average (8%), and missed our mark on the changes between like reactions (0.28 eV off, or about 100% of their mean size). On those molecules ωB97M-V (7%) and CCSD(T) (5%) met our marks. The highest step of one atom's removal didn't predict the measured activation energies of eight whole etches of Si and SiO₂, and missed our mark. Three of those, all by halogens or their atoms, had a stage for which no path to a stable product was found, and the other five were off by 0.8 eV on average (about 80%). These checks, and any counts of repeated searches, are from calculations in our DFT code, another code. The quickest 26 of 28 steps that were searched afresh in both codes had the same sort of outcome, though in one a search found only a part of the path. Their r²SCAN+rVV10 barriers and other energies differed by a mean 0.018 eV (under 2%), and by at most 0.05 eV but for two reaction energies (0.13 and 0.28 eV), whose searches probably found different products. The other 2 weren't compared. RPBE has no dispersion term, so can put a state that dispersion binds, as it does a large adsorbed molecule, far too high. The methods' agreement is therefore also counted without it."}, {"for": ["F"], "about": "Plane-wave PAW DFT on slabs in VASP 6.6.1, with no zero-point terms. A learned potential proposed the structures, r²SCAN+rVV10 converged them, and any other method is a single point on those. Where 17 saddles from the same search were set against experiments, mostly for small molecules on silicon and metals, r²SCAN+rVV10's energy from the gas was off by 0.38 eV on average (70% of their mean size), and too low in 16. Against seven measured activation energies of eliminations from silanes, halodisilanes and germanes in the gas, r²SCAN+rVV10 with zero-point terms was off by 0.18 eV on average (8%), and missed our mark on the changes between like reactions (0.28 eV off, or about 100% of their mean size). On those molecules ωB97M-V (7%) and CCSD(T) (5%) met our marks. The highest step of one atom's removal didn't predict the measured activation energies of eight whole etches of Si and SiO₂, and missed our mark. Three of those, all by halogens or their atoms, had a stage for which no path to a stable product was found, and the other five were off by 0.8 eV on average (about 80%). These checks, and any counts of repeated searches, are from calculations in our DFT code, another code. The quickest 26 of 28 steps that were searched afresh in both codes had the same sort of outcome, though in one a search found only a part of the path. Their r²SCAN+rVV10 barriers and other energies differed by a mean 0.018 eV (under 2%), and by at most 0.05 eV but for two reaction energies (0.13 and 0.28 eV), whose searches probably found different products. The other 2 weren't compared. RPBE has no dispersion term, so can put a state that dispersion binds, as it does a large adsorbed molecule, far too high. The methods' agreement is therefore also counted without it. A value “on a cluster” is a hybrid's on the slab, corrected to the named method on a cluster that is cut from it, and so isn't independent of that hybrid's."}], "members": [{"note": "Its own record lists a doubt.", "HSE06-D3(BJ)": 1.0, "rev-vdW-DF2": 0.92, "RPBE": 0.99}, {"note": "Its own record lists a doubt.", "r²SCAN+rVV10": 0.76, "CCSD(T) on a cluster": 1.01, "HSE06-D3(BJ)": 0.87, "rev-vdW-DF2": 0.77, "RPBE": 1.03, "ωB97M-V on a cluster": 0.88}]}, {"quantity": "the saddle's energy from the gas, in eV", "methods_and_checks": [{"for": ["(OH)"], "about": "Plane-wave PAW DFT on slabs in VASP 6.6.1, with no zero-point terms. A learned potential proposed the structures, r²SCAN+rVV10 converged them, and any other method is a single point on those. Where 17 saddles from the same search were set against experiments, mostly for small molecules on silicon and metals, r²SCAN+rVV10's energy from the gas was off by 0.38 eV on average (70% of their mean size), and too low in 16. Against seven measured activation energies of eliminations from silanes, halodisilanes and germanes in the gas, r²SCAN+rVV10 with zero-point terms was off by 0.18 eV on average (8%), and missed our mark on the changes between like reactions (0.28 eV off, or about 100% of their mean size). On those molecules ωB97M-V (7%) and CCSD(T) (5%) met our marks. The highest step of one atom's removal didn't predict the measured activation energies of eight whole etches of Si and SiO₂, and missed our mark. Three of those, all by halogens or their atoms, had a stage for which no path to a stable product was found, and the other five were off by 0.8 eV on average (about 80%). These checks, and any counts of repeated searches, are from calculations in our DFT code, another code. The quickest 26 of 28 steps that were searched afresh in both codes had the same sort of outcome, though in one a search found only a part of the path. Their r²SCAN+rVV10 barriers and other energies differed by a mean 0.018 eV (under 2%), and by at most 0.05 eV but for two reaction energies (0.13 and 0.28 eV), whose searches probably found different products. The other 2 weren't compared. RPBE has no dispersion term, so can put a state that dispersion binds, as it does a large adsorbed molecule, far too high. The methods' agreement is therefore also counted without it."}, {"for": ["F"], "about": "Plane-wave PAW DFT on slabs in VASP 6.6.1, with no zero-point terms. A learned potential proposed the structures, r²SCAN+rVV10 converged them, and any other method is a single point on those. Where 17 saddles from the same search were set against experiments, mostly for small molecules on silicon and metals, r²SCAN+rVV10's energy from the gas was off by 0.38 eV on average (70% of their mean size), and too low in 16. Against seven measured activation energies of eliminations from silanes, halodisilanes and germanes in the gas, r²SCAN+rVV10 with zero-point terms was off by 0.18 eV on average (8%), and missed our mark on the changes between like reactions (0.28 eV off, or about 100% of their mean size). On those molecules ωB97M-V (7%) and CCSD(T) (5%) met our marks. The highest step of one atom's removal didn't predict the measured activation energies of eight whole etches of Si and SiO₂, and missed our mark. Three of those, all by halogens or their atoms, had a stage for which no path to a stable product was found, and the other five were off by 0.8 eV on average (about 80%). These checks, and any counts of repeated searches, are from calculations in our DFT code, another code. The quickest 26 of 28 steps that were searched afresh in both codes had the same sort of outcome, though in one a search found only a part of the path. Their r²SCAN+rVV10 barriers and other energies differed by a mean 0.018 eV (under 2%), and by at most 0.05 eV but for two reaction energies (0.13 and 0.28 eV), whose searches probably found different products. The other 2 weren't compared. RPBE has no dispersion term, so can put a state that dispersion binds, as it does a large adsorbed molecule, far too high. The methods' agreement is therefore also counted without it. A value “on a cluster” is a hybrid's on the slab, corrected to the named method on a cluster that is cut from it, and so isn't independent of that hybrid's."}], "members": [{"note": "Its own record lists a doubt.", "r²SCAN+rVV10": 0.25, "HSE06-D3(BJ)": 0.42, "rev-vdW-DF2": 0.33, "RPBE": 0.81}, {"note": "Its own record lists a doubt.", "r²SCAN+rVV10": 0.28, "CCSD(T) on a cluster": 0.61, "HSE06-D3(BJ)": 0.46, "rev-vdW-DF2": 0.37, "RPBE": 0.88, "ωB97M-V on a cluster": 0.48}]}, {"quantity": "the adsorption energy, in eV", "methods_and_checks": [{"for": ["(OH)"], "about": "Plane-wave PAW DFT on slabs in VASP 6.6.1, with no zero-point terms. A learned potential proposed the structures, r²SCAN+rVV10 converged them, and any other method is a single point on those. Where 17 saddles from the same search were set against experiments, mostly for small molecules on silicon and metals, r²SCAN+rVV10's energy from the gas was off by 0.38 eV on average (70% of their mean size), and too low in 16. Against seven measured activation energies of eliminations from silanes, halodisilanes and germanes in the gas, r²SCAN+rVV10 with zero-point terms was off by 0.18 eV on average (8%), and missed our mark on the changes between like reactions (0.28 eV off, or about 100% of their mean size). On those molecules ωB97M-V (7%) and CCSD(T) (5%) met our marks. The highest step of one atom's removal didn't predict the measured activation energies of eight whole etches of Si and SiO₂, and missed our mark. Three of those, all by halogens or their atoms, had a stage for which no path to a stable product was found, and the other five were off by 0.8 eV on average (about 80%). These checks, and any counts of repeated searches, are from calculations in our DFT code, another code. The quickest 26 of 28 steps that were searched afresh in both codes had the same sort of outcome, though in one a search found only a part of the path. Their r²SCAN+rVV10 barriers and other energies differed by a mean 0.018 eV (under 2%), and by at most 0.05 eV but for two reaction energies (0.13 and 0.28 eV), whose searches probably found different products. The other 2 weren't compared. RPBE has no dispersion term, so can put a state that dispersion binds, as it does a large adsorbed molecule, far too high. The methods' agreement is therefore also counted without it."}, {"for": ["F"], "about": "Plane-wave PAW DFT on slabs in VASP 6.6.1, with no zero-point terms. A learned potential proposed the structures, r²SCAN+rVV10 converged them, and any other method is a single point on those. Where 17 saddles from the same search were set against experiments, mostly for small molecules on silicon and metals, r²SCAN+rVV10's energy from the gas was off by 0.38 eV on average (70% of their mean size), and too low in 16. Against seven measured activation energies of eliminations from silanes, halodisilanes and germanes in the gas, r²SCAN+rVV10 with zero-point terms was off by 0.18 eV on average (8%), and missed our mark on the changes between like reactions (0.28 eV off, or about 100% of their mean size). On those molecules ωB97M-V (7%) and CCSD(T) (5%) met our marks. The highest step of one atom's removal didn't predict the measured activation energies of eight whole etches of Si and SiO₂, and missed our mark. Three of those, all by halogens or their atoms, had a stage for which no path to a stable product was found, and the other five were off by 0.8 eV on average (about 80%). These checks, and any counts of repeated searches, are from calculations in our DFT code, another code. The quickest 26 of 28 steps that were searched afresh in both codes had the same sort of outcome, though in one a search found only a part of the path. Their r²SCAN+rVV10 barriers and other energies differed by a mean 0.018 eV (under 2%), and by at most 0.05 eV but for two reaction energies (0.13 and 0.28 eV), whose searches probably found different products. The other 2 weren't compared. RPBE has no dispersion term, so can put a state that dispersion binds, as it does a large adsorbed molecule, far too high. The methods' agreement is therefore also counted without it. A value “on a cluster” is a hybrid's on the slab, corrected to the named method on a cluster that is cut from it, and so isn't independent of that hybrid's."}], "members": [{"note": "Its own record lists a doubt.", "HSE06-D3(BJ)": -0.58, "rev-vdW-DF2": -0.59, "RPBE": -0.18}, {"note": "Its own record lists a doubt.", "r²SCAN+rVV10": -0.47, "CCSD(T) on a cluster": -0.4, "HSE06-D3(BJ)": -0.4, "rev-vdW-DF2": -0.41, "RPBE": -0.14, "ωB97M-V on a cluster": -0.4}]}, {"quantity": "the reaction energy, in eV", "methods_and_checks": [{"for": ["(OH)"], "about": "Plane-wave PAW DFT on slabs in VASP 6.6.1, with no zero-point terms. A learned potential proposed the structures, r²SCAN+rVV10 converged them, and any other method is a single point on those. Where 17 saddles from the same search were set against experiments, mostly for small molecules on silicon and metals, r²SCAN+rVV10's energy from the gas was off by 0.38 eV on average (70% of their mean size), and too low in 16. Against seven measured activation energies of eliminations from silanes, halodisilanes and germanes in the gas, r²SCAN+rVV10 with zero-point terms was off by 0.18 eV on average (8%), and missed our mark on the changes between like reactions (0.28 eV off, or about 100% of their mean size). On those molecules ωB97M-V (7%) and CCSD(T) (5%) met our marks. The highest step of one atom's removal didn't predict the measured activation energies of eight whole etches of Si and SiO₂, and missed our mark. Three of those, all by halogens or their atoms, had a stage for which no path to a stable product was found, and the other five were off by 0.8 eV on average (about 80%). These checks, and any counts of repeated searches, are from calculations in our DFT code, another code. The quickest 26 of 28 steps that were searched afresh in both codes had the same sort of outcome, though in one a search found only a part of the path. Their r²SCAN+rVV10 barriers and other energies differed by a mean 0.018 eV (under 2%), and by at most 0.05 eV but for two reaction energies (0.13 and 0.28 eV), whose searches probably found different products. The other 2 weren't compared. RPBE has no dispersion term, so can put a state that dispersion binds, as it does a large adsorbed molecule, far too high. The methods' agreement is therefore also counted without it."}, {"for": ["F"], "about": "Plane-wave PAW DFT on slabs in VASP 6.6.1, with no zero-point terms. A learned potential proposed the structures, r²SCAN+rVV10 converged them, and any other method is a single point on those. Where 17 saddles from the same search were set against experiments, mostly for small molecules on silicon and metals, r²SCAN+rVV10's energy from the gas was off by 0.38 eV on average (70% of their mean size), and too low in 16. Against seven measured activation energies of eliminations from silanes, halodisilanes and germanes in the gas, r²SCAN+rVV10 with zero-point terms was off by 0.18 eV on average (8%), and missed our mark on the changes between like reactions (0.28 eV off, or about 100% of their mean size). On those molecules ωB97M-V (7%) and CCSD(T) (5%) met our marks. The highest step of one atom's removal didn't predict the measured activation energies of eight whole etches of Si and SiO₂, and missed our mark. Three of those, all by halogens or their atoms, had a stage for which no path to a stable product was found, and the other five were off by 0.8 eV on average (about 80%). These checks, and any counts of repeated searches, are from calculations in our DFT code, another code. The quickest 26 of 28 steps that were searched afresh in both codes had the same sort of outcome, though in one a search found only a part of the path. Their r²SCAN+rVV10 barriers and other energies differed by a mean 0.018 eV (under 2%), and by at most 0.05 eV but for two reaction energies (0.13 and 0.28 eV), whose searches probably found different products. The other 2 weren't compared. RPBE has no dispersion term, so can put a state that dispersion binds, as it does a large adsorbed molecule, far too high. The methods' agreement is therefore also counted without it. A value “on a cluster” is a hybrid's on the slab, corrected to the named method on a cluster that is cut from it, and so isn't independent of that hybrid's."}], "members": [{"note": "Its own record lists a doubt. It's to the lowest product found. The path's own is -2.02 eV in r²SCAN+rVV10.", "r²SCAN+rVV10": -2.13, "HSE06-D3(BJ)": -2.04, "rev-vdW-DF2": -1.77, "RPBE": -1.4}, {"note": "Its own record lists a doubt. It's to the lowest product found. The path's own is -1.96 eV in r²SCAN+rVV10.", "r²SCAN+rVV10": -2.01, "HSE06-D3(BJ)": -1.93, "rev-vdW-DF2": -1.69, "RPBE": -1.38}]}]}